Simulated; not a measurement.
{"formula": "CaZr(SO4)3", "space_group": "R3c", "property": "point defect", "of": {"defect": "La on Ca's site"}, "method": {"name": "HSE06 supercell at one k-point, with the atoms held where r²SCAN left them after a search in PBEsol, and corrected for its size", "program": "VASP 6.6.1, with our DFT code for the band gap and the permittivities, and pydefect 0.10.1 for the correction"}, "notes": ["Charges from +1 to −1 were calculated, in a supercell of 102 atoms whose images lie 9.4 Å apart. There, at one mean-value k-point, away from Γ, VASP relaxed ten defect structures with PBEsol, and then, with r²SCAN, the best at each charge that the defect held. A relaxation stops, often at its first step in the second functional, once it is predicted to gain under 4 meV more in the first or 8 meV in the second, and that gain is counted. One that runs out of steps may have up to 50 meV left. The size correction (after Kumagai and Oba) uses a static permittivity of 7.2 to 7.4 by axis.", "Only the nearest neighbours are listed, so longer bonds may be left out.", "The remaining notes are on the crystal's structure and ground state.", "The gap in r²SCAN is typically 20 to 30% too narrow, by our tests."], "caution": "Some of these results are doubtful; see the notes after them.", "structure": {"cell": {"a": 8.993, "c": 23.618}, "sites": [["Ca", "6a", 0, 0, -0.0044], ["Zr", "6a", 0, 0, 0.2075], ["S", "18b", 0.0682, 0.3731, 0.2728], ["O", "18b", 0.0283, 0.2073, 0.5582], ["O", "18b", 0.0747, 0.2132, 0.2585], ["O", "18b", 0.0958, 0.4373, 0.6237], ["O", "18b", 0.1906, 0.4527, 0.3218]], "relaxed_in": "r²SCAN", "starting_structure": "a calculated one from the Materials Project"}, "values": {"host_band_gap_eV": 5.9, "stable_charges": [1, 0], "further_charges_may_be_stable": true, "transition_levels": [{"charges": "+1/0", "above_valence_band_eV": 5.1, "below_conduction_band_eV": 0.8}]}, "ground_state": {"method": "r²SCAN", "program": "our DFT code", "energy_above_hull_meV_per_atom": 2, "magnetic_order": "none"}, "notes_on_the_results": {"notes": ["VASP then ran HSE06 on two of the defect's structures and on the perfect cell, with the atoms held. Those are the states that were stable in r²SCAN or might become so, with any other spin that lay lowest in PBEsol but that neither of the two could hold, and the hybrid hasn't tested any other charge. The valence-band top is the perfect cell's highest level, moved by r²SCAN's step from its k-point to the true top, and the gap of 5.9 eV is HSE06's by our DFT code.", "As the Fermi level rises through the gap, the defect's charge goes from +1 to 0. (+1/0) lies 5.10 eV above the valence-band top and 0.80 eV below the conduction-band bottom. No negative state was found to be stable in the gap (but no starting structure put a second electron into the first one's distortion).", "Counting from the valence-band top, the study from r²SCAN's energies, in the same gap, has (+1/0) at 4.25 eV. That study's energy at a charge of 0 isn't plain r²SCAN's, whose self-interaction tends to spread a carrier. The trapped electron's energy is taken from its orbital, as calculated in the same structure without that carrier.", "At a charge of +1, it has 6 O at 2.34 to 2.37 Å, where Ca had 6 O at 2.29 Å. At a charge of 0, with one unpaired electron and 94% of the atoms' spin on one Zr, it has 6 O at 2.34 to 2.40 Å, where Ca had 6 O at 2.29 Å.", "With self-interaction taken out, the study in r²SCAN traps an electron 1.66 eV from the conduction-band bottom, at a charge of 0. Methods can differ by half an eV or more on such a carrier, even on one structure.", "Where La has a partly filled d or f shell, its levels are less sure, since its structures and spins come from semilocal functionals, and a hybrid too can misplace such a shell. At a charge of −1 the extra electrons spread widely from each of the search's usual starting structures that settled in PBEsol, whose conduction band lies too low. So four distorted starting structures were relaxed again at a k-point where that band lies 0.05 eV higher. None gave a settled structure with those electrons localised in the gap. A DX centre isn't ruled out.", "HSE06 often makes so wide a gap too narrow, by a few tenths of an eV or, in the widest, by over 2 eV, so levels may lie further from one edge or both than is given, and one just inside the true gap may be missed."], "on_the_method": {"known_error": "Twenty donors' levels were 0.13 eV from measured ones on average, but the eight deeper than 0.1 eV were 0.3 off and the worst 1.2."}}, "run_times": {"this_property": ["Our DFT code, r²SCAN single point (34 atoms, 16 k-points): 9 s on 4 vCPUs (AMD EPYC).", "Our DFT code, HSE06 single point (34 atoms, 16 k-points): 2.1 min on 16 vCPUs (Intel Xeon).", "Our DFT code, r²SCAN single point with band energies (34 atoms, 50 k-points, bands at 4 k-points): 22 s on 16 vCPUs (Intel Xeon).", "Our DFT code, r²SCAN DFPT Γ-point phonons, permittivity and Born charges with their ground state (34 atoms, 16 k-points, further k-points of its own for the field's response): 83 s on 16 vCPUs (AMD EPYC).", "pydefect, finite-size charge corrections, 18 runs: 2 to 10 s each on 4 vCPUs, summing to 58 s.", "Its runs, timed or not, include those on the perfect crystal, and the semilocal search for the defect's structures."]}}